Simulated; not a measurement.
{"formula": "CsSbF4", "space_group": "Pbam", "property": "point defect", "of": {"defect": "Ba on Cs's site", "site": ["Cs", "4h", 0.1384, 0.7624, 0.5]}, "method": {"name": "HSE06 supercell at one k-point, with the atoms held where r²SCAN left them after a search in PBEsol, and corrected for its size", "program": "VASP 6.6.1, with our DFT code for the band gap and the permittivities, and pydefect 0.10.1 for the correction"}, "notes": ["This Ba has its usual valence at a charge of +1, so at −1 the last electrons may be trapped on the host's atoms beside it. Only the nearest neighbours are listed, so longer bonds may be left out.", "The remaining notes are on the crystal's structure and ground state.", "The gap of a halide in r²SCAN is typically 25 to 35% too narrow, by our tests."], "caution": "Some of these results are doubtful; see the notes after them.", "structure": {"cell": {"a": 9.619, "b": 15.702, "c": 6.342}, "sites": [["Cs", "4g", 0.0914, 0.1155, 0], ["Cs", "4h", 0.1384, 0.7624, 0.5], ["Sb", "4g", 0.0292, 0.3712, 0], ["Sb", "4h", 0.2129, 0.499, 0.5], ["F", "4g", 0.112, 0.7182, 0], ["F", "4h", 0.1627, 0.0966, 0.5], ["F", "8i", 0.1106, 0.2949, 0.2236], ["F", "8i", 0.1237, 0.5857, 0.2442], ["F", "8i", 0.1596, 0.9524, 0.2796]], "relaxed_in": "r²SCAN", "starting_structure": "a measured one from the Crystallography Open Database"}, "values": {"host_band_gap_eV": 5.84, "stable_charges": [1, -1], "transition_levels": [{"charges": "+1/-1", "above_valence_band_eV": 4.36, "below_conduction_band_eV": 1.48}]}, "ground_state": {"method": "r²SCAN", "program": "our DFT code", "energy_above_hull_meV_per_atom": 0, "magnetic_order": "none"}, "notes_on_the_results": {"notes": ["Charges from +1 to −1 were calculated, in a supercell of 96 atoms whose images lie 11.5 Å apart. There, at one mean-value k-point, away from Γ, VASP relaxed 13 defect structures with PBEsol, and then, with r²SCAN, the best at each charge that the defect held. A relaxation stops, often at its first step in the second functional, once it is predicted to gain under 4 meV more in the first or 8 meV in the second, and that gain is counted. One that runs out of steps may have up to 50 meV left. The size correction (after Kumagai and Oba) uses a static permittivity of 7.0 to 15.1 by axis. Of two sites it is on the one that is lowest at a charge of +1, by 0.06 eV in PBEsol. Its other charges were started only there, and on another site its levels may differ.", "VASP then ran HSE06 on three of the defect's structures and on the perfect cell, with the atoms held. Those are the states that were stable in r²SCAN or might become so, and the hybrid hasn't tested any other charge. The valence-band top is the perfect cell's highest level, moved by r²SCAN's step from its k-point to the true top, and the gap of 5.8 eV is HSE06's by our DFT code. These values leave out spin–orbit coupling, which narrows the ground state's gap by 0.06 eV.", "As the Fermi level rises through the gap, the defect's charge goes from +1 to −1. (+1/−1) lies 4.36 eV above the valence-band top and 1.48 eV below the conduction-band bottom. It takes more than one electron at once (negative U), and there the charge 0 lies 0.27 eV higher.", "Counting from the valence-band top, the study from r²SCAN's energies, in the same gap, has (+1/−1) at 4.37 eV.", "At a charge of +1, it has 11 F at 2.74 to 3.13 Å, where Cs had 12 F at 3.03 to 3.65 Å (of which 1 F is now 3.98 Å away), and lies 0.3 Å off the site. At a charge of −1, it has 10 F at 2.37 to 3.46 Å, where Cs had 12 F at 3.03 to 3.65 Å (of which 2 F are now 3.30 to 3.37 Å away), and lies 0.3 Å off the site, and one F atom has moved 1.6 Å towards the defect's site.", "At a charge of −1 at least one starting structure didn't settle, or rearranged the whole cell, and is left out.", "HSE06 often makes so wide a gap too narrow, by a few tenths of an eV or, in the widest, by over 2 eV, so levels may lie further from one edge or both than is given, and one just inside the true gap may be missed."], "on_the_method": {"known_error": "Twenty donors' levels were 0.13 eV from measured ones on average, but the eight deeper than 0.1 eV were 0.3 off and the worst 1.2."}}, "run_times": {"this_property": ["Our DFT code, r²SCAN single point (48 atoms, 12 k-points): 34 s on 4 vCPUs (Intel Xeon).", "Our DFT code, HSE06 single point with band energies (48 atoms, 6 k-points, bands at 3 k-points): 5.5 min on 32 vCPUs (Intel Xeon).", "Our DFT code, r²SCAN single point with band energies (48 atoms, 30 k-points, bands at 4 k-points): 24 s on 16 vCPUs (Intel Xeon).", "Our DFT code, r²SCAN DFPT Γ-point phonons, permittivity and Born charges with their ground state (48 atoms, 12 k-points, further k-points of its own for the field's response): 5.9 min on 16 vCPUs (Intel Xeon).", "pydefect, finite-size charge corrections, 14 runs: 2 to 3 s each on 4 vCPUs, summing to 30 s.", "Its runs, timed or not, include those on the perfect crystal, and the semilocal search for the defect's structures."]}}